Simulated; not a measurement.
{"material": "amorphous Ge₀.₉Sc₀.₁O₁.₄₂N₀.₃₅ on 4H-SiC", "family": "amorphous insulators on GaN and silicon carbide", "design": {"channel": "4H-SiC", "host": "Ge", "guest": "Sc", "share": 0.1, "nitrogen": 0.2}, "what": "one cell of amorphous Ge₀.₉Sc₀.₁O₁.₄₂N₀.₃₅", "formula": "Sc4Ge36N14O57", "method": "Quenched from the melt with the learned potential PET-MAD, which also gave the vibrations, and relaxed with its cell in r²SCAN (our DFT code). The gap with vibrations is from one snapshot, so its difference from the gap at rest is noisy. A gap is at Γ. It passes over one filled level for every 20 anions, and up to as many empty ones that are spread over fewer than ten atoms. The optical permittivity is from r²SCAN in VASP.", "check_against_measurements": {"summary": "Barriers for holes were compared with 18 photoemission values from three groups, mostly of simple oxides on GaN. A change of insulator within one group's values was 0.63 eV off, against 1.03 eV for predicting no change, but among the metal oxides alone it was hardly better than predicting no change. Barriers for electrons failed the same check (1.6 eV off, no better than no change), and oxynitrides, the interface's own dipole and the other properties are unchecked.", "properties": {"barrier for holes": {"bar": "missed, with an error in a change of 0.63 eV, where 0.5 was allowed and predicting no change gives 1.03", "least_change_taken_as_resolved": "0.65 eV"}}, "failed": {"barrier for electrons": "an error in a change of 1.63 eV, against a bar of 0.50 and 1.60 for predicting no change"}}, "known_limit": "Against 12 measured cases on GaN and SiC, ten of this method's conduction edges were within about 0.8 eV, as often high as low. MgO's was about 3 eV too low, and that of an oxide of Al and Ti 1.5 eV too high. So a change in the barrier for electrons between insulators was no better than predicting none.", "caveats": ["By our own rule, a cell is partly crystallised if its cations' strongest Bragg peak is over half a perfect crystal's. Glassy ones have 0.15 to 0.4 of it, and some lie between.", "The hybrid's gaps of these glasses can miss those of real films by about 2 eV either way. Silica's is 9.9 eV against a measured 8.9 (Afanas'ev and Stesmans, 2000), and MgO's barriers on GaN are 2.3 eV for holes and 0.1 for electrons, against a measured 1.2 and 2.8 (Supardan and colleagues, 2019)."], "quench_ps": 15.0, "partly_crystallised": false, "density_g_cm3": 3.992, "optical_permittivity_zz": 3.067, "gap_ev": {"r2scan": 3.072, "hse06": 4.147, "dielectric_dependent_pbe0": 5.636, "dielectric_dependent_pbe0_with_vibrations": 5.539}, "cations": {"Ge": {"anions_around": 4.0, "median_bond_angstrom": 1.77}, "Sc": {"anions_around": 5.75, "median_bond_angstrom": 2.108}}, "largest_force_left_ev_angstrom": 0.014, "structure_from_learned_potential": {"lattice_angstrom": [[11.675, 0.0, 0.0], [0.0, 11.675, 0.0], [0.0, 0.0, 11.675]], "sites_fractional": [["Ge", 0.4459, 0.8542, 0.184], ["N", 0.6898, 0.719, 0.42], ["N", 0.2143, 0.3348, 0.3228], ["Sc", 0.1484, 0.2506, 0.867], ["Ge", 0.902, 0.7529, 0.219], ["Ge", 0.1447, 0.8107, 0.6524], ["Ge", 0.89, 0.0307, 0.2508], ["N", 0.2306, 0.6748, 0.0366], ["O", 0.6101, 0.8094, 0.8116], ["O", 0.5167, 0.7048, 0.6155], ["O", 0.1576, 0.5847, 0.3435], ["N", 0.0222, 0.5397, 0.9378], ["Ge", 0.4352, 0.0468, 0.3689], ["O", 0.6596, 0.9861, 0.9606], ["Ge", 0.3582, 0.9699, 0.618], ["O", 0.9584, 0.0517, 0.9887], ["O", 0.983, 0.5637, 0.684], ["O", 0.8777, 0.8497, 0.5677], ["O", 0.5749, 0.1033, 0.3751], ["O", 0.138, 0.8151, 0.2847], ["Ge", 0.5192, 0.301, 0.0707], ["O", 0.9228, 0.2701, 0.3735], ["O", 0.4869, 0.3533, 0.9365], ["O", 0.3337, 0.155, 0.3722], ["O", 0.6962, 0.9714, 0.6121], ["O", 0.03, 0.2917, 0.9743], ["Ge", 0.9889, 0.6372, 0.8152], ["O", 0.8968, 0.1001, 0.6017], ["Ge", 0.1513, 0.7744, 0.1363], ["O", 0.6074, 0.5669, 0.7875], ["Ge", 0.5801, 0.4491, 0.697], ["N", 0.4104, 0.8695, 0.0267], ["O", 0.0793, 0.9416, 0.6131], ["Sc", 0.6097, 0.1186, 0.6585], ["Ge", 0.2841, 0.9738, 0.9905], ["Ge", 0.6775, 0.1287, 0.9293], ["Sc", 0.7815, 0.8197, 0.7462], ["Ge", 0.2005, 0.4731, 0.2587], ["Ge", 0.3645, 0.2841, 0.3022], ["O", 0.2006, 0.1138, 0.0123], ["N", 0.7092, 0.341, 0.3189], ["O", 0.0712, 0.4279, 0.5087], ["N", 0.1595, 0.9077, 0.0579], ["Ge", 0.3738, 0.3892, 0.8513], ["O", 0.3404, 0.9997, 0.8595], ["O", 0.7781, 0.6711, 0.1912], ["Ge", 0.4203, 0.6163, 0.1981], ["Ge", 0.5887, 0.4264, 0.2772], ["O", 0.8636, 0.8958, 0.1898], ["O", 0.3491, 0.4877, 0.2224], ["O", 0.1006, 0.7406, 0.7784], ["Ge", 0.6572, 0.7082, 0.2697], ["Ge", 0.1586, 0.3099, 0.4688], ["O", 0.2831, 0.3332, 0.5467], ["Ge", 0.8384, 0.2922, 0.2465], ["O", 0.1259, 0.4671, 0.1301], ["N", 0.9397, 0.7131, 0.3699], ["Ge", 0.0219, 0.424, 0.6516], ["N", 0.494, 0.3449, 0.3723], ["O", 0.883, 0.9427, 0.7861], ["O", 0.3954, 0.9479, 0.4724], ["O", 0.2902, 0.844, 0.6638], ["Ge", 0.3728, 0.2816, 0.6493], ["Ge", 0.5281, 0.6937, 0.7672], ["O", 0.4691, 0.6257, 0.0538], ["O", 0.2641, 0.0911, 0.6321], ["O", 0.7707, 0.67, 0.6113], ["O", 0.0351, 0.0624, 0.2175], ["O", 0.5592, 0.5846, 0.2808], ["Ge", 0.0969, 0.7126, 0.3881], ["Ge", 0.822, 0.9889, 0.5372], ["N", 0.8911, 0.337, 0.6423], ["O", 0.7138, 0.2092, 0.5259], ["O", 0.5663, 0.1304, 0.8254], ["O", 0.2567, 0.4377, 0.932], ["O", 0.0593, 0.1195, 0.7766], ["Ge", 0.6184, 0.2441, 0.4144], ["O", 0.8176, 0.1498, 0.196], ["Ge", 0.0789, 0.0414, 0.0755], ["Ge", 0.8349, 0.7335, 0.4817], ["O", 0.3946, 0.6915, 0.837], ["Ge", 0.6332, 0.6423, 0.5452], ["N", 0.3611, 0.7447, 0.2489], ["Ge", 0.162, 0.5388, 0.0024], ["O", 0.8321, 0.412, 0.8849], ["O", 0.8791, 0.3886, 0.1351], ["N", 0.0711, 0.1929, 0.5226], ["O", 0.5944, 0.8244, 0.2044], ["Ge", 0.1103, 0.087, 0.6286], ["O", 0.1269, 0.7219, 0.5325], ["O", 0.4201, 0.9927, 0.2301], ["Ge", 0.9247, 0.0693, 0.843], ["O", 0.6145, 0.4935, 0.5537], ["O", 0.011, 0.7119, 0.1261], ["O", 0.638, 0.2138, 0.0483], ["N", 0.4284, 0.4223, 0.7092], ["Sc", 0.5152, 0.9594, 0.8627], ["O", 0.4056, 0.2506, 0.1562], ["N", 0.8041, 0.1705, 0.8401], ["Ge", 0.9401, 0.408, 0.9925], ["O", 0.4814, 0.2037, 0.587], ["O", 0.1153, 0.3623, 0.748], ["Ge", 0.9106, 0.233, 0.5233], ["O", 0.4874, 0.9837, 0.6875], ["O", 0.572, 0.4274, 0.1303], ["O", 0.8631, 0.7085, 0.8363], ["Ge", 0.3729, 0.7196, 0.9837], ["O", 0.6617, 0.3291, 0.7334], ["O", 0.8431, 0.0075, 0.3909], ["Ge", 0.808, 0.3132, 0.7733], ["O", 0.3171, 0.255, 0.7949]]}, "structure_after_r2scan": {"lattice_angstrom": [[12.191, 0.147, 0.447], [0.147, 11.906, 0.357], [0.447, 0.357, 11.212]], "sites_fractional": [["Ge", 0.4481, 0.8526, 0.2], ["N", 0.6971, 0.7295, 0.4105], ["N", 0.2315, 0.3386, 0.3273], ["Sc", 0.143, 0.2308, 0.8597], ["Ge", 0.8952, 0.7581, 0.2073], ["Ge", 0.1386, 0.8016, 0.6391], ["Ge", 0.8768, 0.0292, 0.2422], ["N", 0.2248, 0.6785, 0.0344], ["O", 0.6181, 0.8045, 0.8267], ["O", 0.527, 0.7171, 0.6205], ["O", 0.1309, 0.5783, 0.3106], ["N", 0.0278, 0.5365, 0.9425], ["Ge", 0.4375, 0.0493, 0.3742], ["O", 0.6381, 0.9963, 0.9802], ["Ge", 0.3485, 0.9524, 0.6323], ["O", 0.9522, 0.0473, 0.996], ["O", 0.9789, 0.5574, 0.6789], ["O", 0.8874, 0.8512, 0.5559], ["O", 0.5707, 0.0964, 0.396], ["O", 0.1436, 0.8054, 0.2626], ["Ge", 0.5138, 0.3209, 0.0599], ["O", 0.9261, 0.2594, 0.3684], ["O", 0.429, 0.4026, 0.9719], ["O", 0.3419, 0.1586, 0.3823], ["O", 0.7072, 0.956, 0.6242], ["O", 0.0424, 0.2837, 0.9861], ["Ge", 0.9831, 0.6272, 0.8131], ["O", 0.8997, 0.0968, 0.5928], ["Ge", 0.1351, 0.7795, 0.1102], ["O", 0.5873, 0.5654, 0.8013], ["Ge", 0.588, 0.4538, 0.7041], ["N", 0.3939, 0.8686, 0.0457], ["O", 0.0782, 0.9347, 0.6], ["Sc", 0.5847, 0.0793, 0.6281], ["Ge", 0.2861, 0.9844, 0.0016], ["Ge", 0.6668, 0.1275, 0.9129], ["Sc", 0.7819, 0.817, 0.7559], ["Ge", 0.2157, 0.4743, 0.2512], ["Ge", 0.3764, 0.2901, 0.3112], ["O", 0.1921, 0.1169, 0.0193], ["N", 0.7098, 0.3318, 0.3169], ["O", 0.0771, 0.4196, 0.5035], ["N", 0.1552, 0.9134, 0.0312], ["Ge", 0.361, 0.4092, 0.8445], ["O", 0.368, 0.0385, 0.8855], ["O", 0.7842, 0.6758, 0.178], ["Ge", 0.4317, 0.6229, 0.224], ["Ge", 0.5987, 0.4237, 0.2713], ["O", 0.8427, 0.8975, 0.1938], ["O", 0.3605, 0.4981, 0.2479], ["O", 0.0868, 0.7296, 0.7709], ["Ge", 0.6615, 0.7098, 0.2593], ["Ge", 0.1743, 0.309, 0.4797], ["O", 0.2831, 0.3377, 0.5636], ["Ge", 0.8414, 0.2883, 0.2473], ["O", 0.1772, 0.4501, 0.1083], ["N", 0.9396, 0.7152, 0.3594], ["Ge", 0.0153, 0.4196, 0.6511], ["N", 0.5007, 0.3421, 0.3749], ["O", 0.8737, 0.9388, 0.7979], ["O", 0.3907, 0.946, 0.4796], ["O", 0.2738, 0.8291, 0.6668], ["Ge", 0.3805, 0.2839, 0.656], ["Ge", 0.5344, 0.7029, 0.7776], ["O", 0.4616, 0.6359, 0.066], ["O", 0.2531, 0.0671, 0.6609], ["O", 0.7664, 0.6826, 0.6133], ["O", 0.0217, 0.0394, 0.2204], ["O", 0.5761, 0.5797, 0.2788], ["Ge", 0.0907, 0.7057, 0.3726], ["Ge", 0.8275, 0.9893, 0.5399], ["N", 0.8964, 0.3305, 0.635], ["O", 0.6805, 0.2045, 0.5447], ["O", 0.5794, 0.1105, 0.7972], ["O", 0.2592, 0.5117, 0.8633], ["O", 0.0492, 0.1061, 0.7769], ["Ge", 0.614, 0.2388, 0.4175], ["O", 0.8225, 0.1571, 0.1846], ["Ge", 0.0723, 0.0379, 0.0701], ["Ge", 0.8336, 0.7441, 0.4753], ["O", 0.4023, 0.7258, 0.8434], ["Ge", 0.6399, 0.654, 0.5456], ["N", 0.3864, 0.7427, 0.2962], ["Ge", 0.168, 0.5483, 0.9855], ["O", 0.8622, 0.4043, 0.8753], ["O", 0.8887, 0.3915, 0.1373], ["N", 0.0882, 0.188, 0.5239], ["O", 0.5933, 0.8159, 0.1819], ["Ge", 0.1135, 0.0707, 0.6297], ["O", 0.129, 0.7182, 0.516], ["O", 0.4362, 0.9933, 0.2345], ["Ge", 0.9147, 0.0618, 0.847], ["O", 0.6298, 0.5072, 0.5559], ["O", 0.0006, 0.7335, 0.0993], ["O", 0.6181, 0.238, 0.9998], ["N", 0.4482, 0.4082, 0.7061], ["Sc", 0.5171, 0.9533, 0.8786], ["O", 0.4228, 0.2513, 0.1655], ["N", 0.8044, 0.1683, 0.8477], ["Ge", 0.9558, 0.4008, 0.9889], ["O", 0.4522, 0.1764, 0.5954], ["O", 0.0998, 0.3507, 0.7489], ["Ge", 0.9391, 0.2294, 0.522], ["O", 0.4722, 0.9497, 0.6981], ["O", 0.5836, 0.4283, 0.1194], ["O", 0.86, 0.6965, 0.8377], ["Ge", 0.3659, 0.7255, 0.9969], ["O", 0.6743, 0.3498, 0.7606], ["O", 0.8185, 0.0205, 0.3887], ["Ge", 0.8121, 0.3102, 0.7765], ["O", 0.3068, 0.2757, 0.809]]}, "run_times": ["r²SCAN and HSE06 on the channel's crystal in our DFT code (8 atoms): 8 s on 16 vCPUs (Intel Xeon).", "melt, quench and vibrations of the glass with PET-MAD, 6 runs (111 atoms): 2,089 to 2,262 s each on 4 vCPUs (AMD EPYC).", "r²SCAN relaxation of the glass in our DFT code, 6 runs (111 atoms): 370 to 761 s each on 16 vCPUs (AMD EPYC, Intel Xeon).", "levels of the glass in our DFT code, once with HSE06 and twice with dielectric-dependent PBE0, 6 runs (111 atoms): 310 to 1,553 s each on 16 vCPUs (AMD EPYC, Intel Xeon).", "melt and quench of the insulator on the channel with PET-MAD, 10 runs (290 atoms): 1,181 to 2,045 s each on 16 vCPUs (AMD EPYC).", "r²SCAN relaxation of the stack in our DFT code, 10 runs (386 atoms): 203 to 824 s each on 16 vCPUs (AMD EPYC, Intel Xeon)."]}